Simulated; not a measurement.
{"step": "Si–H + H₂O → Si–OH + H₂", "site": "a dangling bond on Si, backed by two Si and one O", "place": "0.6 Å into the Si from interface 1, the upper (001) face of Si under SiO₂", "stack": "HfO₂/SiO₂ on Si(001)", "series": ["a molecule that takes the H off one passivated site (at H102, a dangling bond on Si, backed by two Si and one O) in a stack of HfO₂/SiO₂ on Si(001), by the molecule", "water at one passivated site (at H102, a dangling bond on Si, backed by two Si and one O) in a stack of HfO₂/SiO₂ on Si(001), by the passivant", "the step X–H + H₂O → X–OH + H₂ (X is the site's own atom), at the dangling bonds in a stack of HfO₂/SiO₂ on Si(001)", "X–H + H₂O → X–OH + H₂ (X is the site's own atom), at the dangling bond that H102 leaves in a stack of HfO₂/SiO₂ on Si(001), and in stacks of the same bonding, by the channel's share of Ge"], "model": "The clean cell has 289 atoms and is 10.9 × 10.9 Å in the plane. It repeats 16 Å of Si, 6 Å of amorphous SiO₂, 10 Å of amorphous HfO₂ and 6 Å of amorphous SiO₂, with no vacuum. The cell is a periodic stack of 16 Å of Si(001), at its own r²SCAN lattice in the plane, and 10 Å of amorphous HfO₂, of about 9.5 g/cm³, with 6 Å of amorphous SiO₂ between them on each side. The channel's two faces have 24 Si–O and 4 Si–H bonds, and 2 Si–Si between their own atoms. The film has just enough oxygen to close every shell. The learned potentials NEP89 and PET-MAD melted the film and cooled it over about 160 ps, with restraints that kept the faces' chosen bonds, the layers and a small dipole, and kept it from crystallising. It was chosen from several such quenches for a clean gap and a weak field in the channel, in r²SCAN. r²SCAN made and undid 24 defects in it, to let it settle, and relaxed its atoms and its period. A real interface has many local structures, and this is only one model.", "method": "Plane-wave PAW DFT in our DFT code, with waves that fade out about a cutoff of 510 eV and end at 561, the one k-point (¼, ¼, ¼) and 0.01 eV of Gaussian smearing. A model of springs sketched routes for this step, with its possible partners and the sides from which they meet. A learned potential followed those, and proposed 4 routes. The meta-GGA r²SCAN took a single point at each one's top, and relaxed the ends of each, with all atoms free in a fixed lattice. It ran a climbing-image nudged elastic band of five inner images on 1 of them. That path dipped under an end, so it was run again from the dip. The screened hybrid HSE06 then relaxed that route's ends and band again. The values in the double range-separated hybrid HISS are single points on HSE06's structures. The values in r²SCAN+rVV10 and the GGA RPBE are single points on r²SCAN's structures. The periodic images of each stage's fitted dipole are removed by this study's own model of layered dielectrics. Every functional's start, top and end were solved with a search for lower electronic states. This is one step at one site of one model, and another mechanism can be lower. The energies have no vibrations, tunnelling or temperature.", "known_errors": "Against 10 measured activation energies of H₂'s reaction with dangling bonds and of the H's loss, with zero-point terms, HSE06 was 0.35 eV off on average (16% of their size). That missed our marks, but beat predicting no change between like cases. The others' mean misses were: HISS 0.36 eV (17%), r²SCAN 0.39 eV (18%). At the Si and Ge of a channel, its barriers counted from H₂ in the gas were on average 0.33 eV too low (21%), and its energies to free an H atom 0.48 eV too high (18%). Some of the measured barriers count from H₂ dissolved in the oxide, which could move that first error by 0.1 eV (6%) either way. Those are all in Si, SiGe, SiC or SiO₂, and no other material's, passivant's or step's energy was checked. In 162 cases drawn at random, a wider search from another seed found a top over 0.1 eV lower in r²SCAN for 11, by up to 1.05 eV (65% of its barrier). In 124 cases, VASP's r²SCAN barrier on the same structures differed by 0.01 eV on average (0.9%).", "notes": ["In HSE06 the molecule starts bonded to Hf140, 1.46 eV under the separated parts, so the barrier from the start includes freeing it from there.", "In r²SCAN another route's end, with the products placed otherwise, lies 0.77 eV under this one's, so the barrier from there is that much higher.", "An H lies between its bonds at only one of HSE06's and r²SCAN's tops. So r²SCAN's zero-point terms may not suit the hybrids' barriers, and neither the hybrids' rates nor an isotope ratio is given."], "conventions": "The reaction energy is the end's less the start's. Each is this route's own local minimum, with the reactants or the products side by side, and their lowest form can lie well under it. Atoms keep their numbers in the clean stack, but for added ones and the site's own H, which follow those, and z runs across the layers. Each near atom is given in one periodic image, so a bond may cross the cell's edge. An IAO charge is an atom's charge in our DFT code's intrinsic atomic orbitals.", "bonds_in_HSE06": {"broken": ["Si91–H290", "Hf140–O291", "O291–H293"], "formed": ["Si91–O291", "H290–H293"]}, "barrier_eV": {"HSE06": 3.34, "HISS": 3.61, "r²SCAN": 3.27, "r²SCAN+rVV10": 3.24, "RPBE": 3.1}, "reverse_barrier_eV": {"HSE06": 1.48, "HISS": 1.69, "r²SCAN": 1.44, "r²SCAN+rVV10": 1.4, "RPBE": 1.23}, "reaction_energy_eV": {"HSE06": 1.85, "HISS": 1.92, "r²SCAN": 1.83, "r²SCAN+rVV10": 1.84, "RPBE": 1.87}, "eV over the neutral passivated site alone and H₂O in the gas": {"start": {"HSE06": -1.46, "HISS": -1.59, "r²SCAN": -1.64, "r²SCAN+rVV10": -1.84, "RPBE": -0.98}, "top": {"HSE06": 1.88, "HISS": 2.02, "r²SCAN": 1.63, "r²SCAN+rVV10": 1.39, "RPBE": 2.12}, "end": {"HSE06": 0.39, "HISS": 0.33, "r²SCAN": 0.19, "r²SCAN+rVV10": -0.01, "RPBE": 0.89}}, "agreement_of_the_functionals": {"spread_of_the_barrier": "0.51 eV, or 15% of HSE06's barrier", "all_give_the_reaction_energy_one_sign": true}, "paths": {"HSE06": {"distance_along_it_angstrom": [0.0, 2.87, 6.22, 9.42, 12.36, 14.01, 14.17], "uncorrected_energy_eV": [0.0, 0.57, 1.52, 2.17, 3.33, 1.85, 1.84], "lengths_angstrom": {"Si91–H290": [1.48, 1.48, 1.48, 1.47, 1.93, 2.6, 2.67], "Si91–O291": [7.32, 6.57, 4.73, 3.29, 1.84, 1.64, 1.64], "Hf140–O291": [2.18, 2.55, 4.68, 6.32, 7.62, 7.8, 7.81], "H290–H293": [5.68, 4.69, 2.89, 2.09, 1.39, 0.75, 0.75], "O291–H293": [0.99, 0.97, 0.96, 0.96, 1.02, 1.96, 1.89]}}, "r²SCAN": {"distance_along_it_angstrom": [0.0, 1.06, 2.03, 4.72, 8.11, 11.17, 13.92], "uncorrected_energy_eV": [0.0, 0.13, 0.18, 1.19, 1.65, 3.26, 1.82], "lengths_angstrom": {"Si91–H290": [1.48, 1.48, 1.48, 1.48, 1.47, 1.55, 2.67], "Si91–O291": [7.31, 7.18, 7.05, 5.75, 3.84, 2.18, 1.64], "Hf140–O291": [2.17, 2.2, 2.22, 3.51, 5.61, 7.17, 7.79], "H290–H293": [5.67, 5.1, 4.99, 3.91, 2.21, 1.93, 0.75], "O291–H293": [1.0, 0.97, 0.97, 0.96, 0.96, 0.97, 1.88]}}}, "hydrogen's_vibrations_in_r²SCAN": {"moving_atoms_with_all_others_held": ["H290", "H293"], "harmonic_modes_per_cm": {"start": [681, 791, 826, 1302, 2190, 3003], "top": [514, 702, 1167, 1203, 1692, 3489], "end": [340, 352, 555, 614, 809, 4243]}, "note": "The top's unstable mode needs atoms that are held here, so it isn't among these, and the top's zero-point term keeps a mode too many.", "zero_point_energy_to_add_eV": {"barrier": {"H": -0.002, "D": -0.001}, "reverse_barrier": {"H": 0.115, "D": 0.081}, "reaction_energy": {"H": -0.117, "D": -0.082}}}, "rates": {"about": "Estimates as (kT/h) exp(−barrier/kT), with any zero-point term above, and with no entropy or tunnelling. They are for atoms that already lie as at that end, so the supply of a reactant isn't in them. A barrier under 0.15 eV has none, nor has a path with no top between its ends, or an end that is held or that lies over a dip. The isotope ratio is from the harmonic partition functions of the modes above. An error of 0.1 eV is a factor of 18 at 125 °C, and of 6 at 400 °C.", "forward at 125 °C": {"log10_per_second": {"r²SCAN": -28.4, "r²SCAN+rVV10": -28.1, "RPBE": -26.3}, "spread_in_decades": 2.1}, "forward at 400 °C": {"log10_per_second": {"r²SCAN": -11.3, "r²SCAN+rVV10": -11.1, "RPBE": -10.0}, "spread_in_decades": 1.3}, "reverse at 125 °C": {"log10_per_second": {"r²SCAN": -6.8, "r²SCAN+rVV10": -6.3, "RPBE": -4.1}, "spread_in_decades": 2.7}, "reverse at 400 °C": {"log10_per_second": {"r²SCAN": 1.5, "r²SCAN+rVV10": 1.8, "RPBE": 3.1}, "spread_in_decades": 1.6}}, "electrons_in_HSE06": {"gap of Si, eV": 1.13, "start": {"iao_charges": {"H290": -0.1, "O291": -0.69, "H292": 0.44, "H293": 0.41, "Si91": 0.67}}, "top": {"iao_charges": {"H290": -0.36, "O291": -0.64, "H292": 0.4, "H293": 0.37, "Si91": 0.86}}, "end": {"iao_charges": {"H290": -0.05, "O291": -0.83, "H292": 0.38, "H293": 0.07, "Si91": 1.05}}}, "ends_in_HSE06": {"start": [{"atom": "H290", "bonds_angstrom": {"Si91": 1.478}}, {"atom": "O291", "bonds_angstrom": {"H292": 0.962, "H293": 0.993, "Hf140": 2.175}, "bond_angles_degrees": [110.1, 113.4, 113.6]}, {"atom": "H292", "bonds_angstrom": {"O291": 0.962}}, {"atom": "H293", "bonds_angstrom": {"O291": 0.993}}, {"atom": "Si91", "bonds_angstrom": {"H290": 1.478, "O97": 1.659, "Si81": 2.311, "Si88": 2.325}, "bond_angles_degrees": [107.2, 107.4, 108.0, 109.8, 111.4, 113.1]}], "end": [{"atom": "H290", "bonds_angstrom": {"H293": 0.75}}, {"atom": "O291", "bonds_angstrom": {"H292": 0.962, "Si91": 1.638}, "bond_angles_degrees": [116.6]}, {"atom": "H292", "bonds_angstrom": {"O291": 0.962}}, {"atom": "H293", "bonds_angstrom": {"H290": 0.75}}, {"atom": "Si91", "bonds_angstrom": {"O291": 1.638, "O97": 1.652, "Si81": 2.32, "Si88": 2.326}, "bond_angles_degrees": [105.9, 108.1, 108.6, 108.7, 111.1, 114.5]}]}, "near_atoms_in_HSE06_angstrom": {"start": {"H293": [3.83, 0.7, 3.5], "O291": [3.64, 1.67, 3.64], "H290": [-0.81, -0.6, 0.5], "H292": [3.97, 2.18, 2.89], "Si91": [-1.59, -1.22, -0.59], "O103": [0.86, 2.28, 1.04], "Si92": [1.63, 2.38, -0.44], "Si84": [2.61, 0.52, -1.6], "Si81": [-0.11, -2.36, -1.95], "O101": [1.4, -3.06, 0.75], "Si88": [-2.8, 0.41, -1.72], "O97": [-2.69, -2.32, 0.0], "O205": [-1.3, 1.87, 2.57], "Si76": [1.32, -0.88, -3.05], "O129": [-2.48, -0.45, 2.34], "O272": [-0.57, -2.39, 2.44], "Si83": [0.02, 3.21, -1.91], "O106": [3.47, -0.96, 1.09], "Si75": [-1.42, 1.77, -3.07], "Si175": [-2.73, 1.13, 2.55], "Si119": [0.94, -3.02, 2.3], "Si217": [-2.02, -1.87, 3.01], "O236": [2.19, -2.21, 2.97], "Si67": [-0.06, 0.42, -4.43], "Si160": [3.67, -1.78, 2.46], "Si94": [-3.8, -3.44, -0.46], "Si80": [-4.2, -0.94, -3.07], "O169": [4.28, -0.85, 3.65], "H104": [3.73, 4.41, 0.98], "O173": [2.51, 1.86, 6.4], "Si282": [4.72, -1.23, 5.2], "Hf140": [4.29, 2.42, 5.57], "O139": [4.68, 0.24, 5.88], "O201": [5.02, 3.8, 4.36]}, "top, those over 0.1 Å from the start": {"H293": [0.0, 0.0, 0.0], "O291": [-0.45, -0.67, 0.63], "H290": [-0.27, 0.25, -1.34], "H292": [0.19, -1.4, 0.77], "Si91": [-1.51, -1.14, -0.8], "Si81": [-0.07, -2.41, -2.05], "O101": [1.21, -2.93, 0.78], "O97": [-2.54, -2.25, -0.04], "O272": [-0.55, -2.45, 2.62], "Si94": [-3.69, -3.35, -0.45], "O173": [2.51, 1.85, 6.27], "Hf140": [4.36, 2.41, 5.67], "O201": [5.04, 3.68, 4.35]}, "end, those over 0.1 Å from the start": {"H293": [0.04, 0.44, -0.87], "O291": [-0.81, -0.47, 0.56], "H290": [-0.02, 0.67, -1.58], "H292": [-0.45, -1.02, 1.25], "O129": [-2.56, -0.5, 2.51], "O173": [2.5, 1.83, 6.26], "Hf140": [4.34, 2.39, 5.68], "O201": [5.01, 3.67, 4.36]}}, "other_routes_in_r²SCAN": ["Its start relaxed to quite another structure."], "run_times": ["r²SCAN relaxation in our DFT code (289 atoms): 156 s on 16 vCPUs (AMD EPYC).", "r²SCAN single point with a search for lower states in our DFT code (289 atoms): 184 s on 32 vCPUs (AMD EPYC).", "sketches of the reaction's routes from a model of springs: 3 s on 2 vCPUs (AMD EPYC).", "searches for saddles and their ends with a learned potential, and not DFT (292 atoms): 184 s on one shared H100.", "r²SCAN single point in our DFT code, 4 runs (292 atoms): 74 to 236 s each on 16 vCPUs (AMD EPYC, AMD EPYC 9755, Intel Xeon).", "r²SCAN relaxation of a reaction's end in our DFT code, 8 runs (292 atoms): 176 to 980 s each on 16 vCPUs (AMD EPYC, Intel Xeon).", "r²SCAN elastic band in our DFT code (292 atoms): 3,126 s on 32 vCPUs (AMD EPYC 9755).", "r²SCAN relaxation of a reaction's end in our DFT code, 2 runs (292 atoms): 14 to 18 s each on one H100.", "r²SCAN elastic band in our DFT code (292 atoms): 120 s on one H100.", "r²SCAN single point with a search for lower states in our DFT code, 3 runs (292 atoms): 20 to 28 s each on one H100.", "HSE06 relaxation in our DFT code (289 atoms): 481 s on 32 vCPUs (AMD EPYC).", "HSE06 single point with a search for lower states in our DFT code, 4 runs (289 to 292 atoms): 73 to 75 s each on one H100.", "HSE06 relaxation of a reaction's end in our DFT code, 2 runs (292 atoms): 22 to 37 s each on one H100.", "HSE06 elastic band in our DFT code (292 atoms): 374 s on one H100.", "HISS single point with a search for lower states in our DFT code, 3 runs (292 atoms): 95 to 111 s each on one H100.", "HISS single point with a search for lower states in our DFT code (289 atoms): 100 s on one H200.", "RPBE single point with a search for lower states in our DFT code, 3 runs (292 atoms): 13 to 16 s each on one H100.", "RPBE single point with a search for lower states in our DFT code (289 atoms): 114 s on 32 vCPUs (AMD EPYC).", "r²SCAN+rVV10 single point with a search for lower states in our DFT code, 3 runs (292 atoms): 17 to 27 s each on one H100.", "r²SCAN+rVV10 single point with a search for lower states in our DFT code (289 atoms): 104 s on 32 vCPUs (AMD EPYC).", "r²SCAN displacements of hydrogen in our DFT code, 3 runs (292 atoms): 495 to 1,039 s each on 16 vCPUs (AMD EPYC, Intel Xeon)."]}